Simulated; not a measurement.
{"formula": "Na2Be4(B2O5)(BO3)2", "space_group": "P1", "property": "relaxed structure and ground state", "method": {"name": "BLYP", "program": "dft", "in_general": "The crystal is relaxed with density functional theory in a plane-wave PAW code, using BLYP, a GGA functional, with spin. DFT starts from a learned potential's guess (PET-MAD or PET-OMat) where that lies near the starting structure, and from the starting structure too where the guess goes far. A few collinear magnetic orders are tried wherever a moment survives, and the relaxation keeps the starting symmetry unless such an order lowers it. All this is at 0 K, for perfectly ordered crystals, without zero-point energy, spin–orbit coupling, a Hubbard U or long-range dispersion forces."}, "values": {"volume_Å3_per_atom": 10.06, "density_g_per_cm3": 2.37, "formation_energy_eV_per_atom": -2.684, "band_gap_eV": 4.99, "least_direct_gap_eV": 4.99, "magnetic_order": "none"}, "structure": {"cell": {"a": 8.943, "b": 13.026, "c": 15.45, "alpha": 89.98, "beta": 89.97, "gamma": 69.87}, "sites": [["Na", "1a", 0, 0, 0], ["Na", "1a", -0.0087, 0.5124, 0.6565], ["Na", "1a", 0.0188, 0.4447, 0.1971], ["Na", "1a", 0.0229, 0.9546, 0.5307], ["Na", "1a", 0.1115, 0.539, 0.9013], ["Na", "1a", 0.1157, 0.9882, 0.7581], ["Na", "1a", 0.118, 0.4735, 0.4317], ["Na", "1a", 0.1707, 0.9205, 0.2902], ["Na", "1a", 0.4747, 0.0305, 0.7883], ["Na", "1a", 0.515, 0.4938, 0.9357], ["Na", "1a", 0.5199, 0.9628, 0.2528], ["Na", "1a", 0.5226, 0.4262, 0.4035], ["Na", "1a", 0.6199, 0.0141, 0.0373], ["Na", "1a", 0.6209, 0.5072, 0.6918], ["Na", "1a", 0.6344, 0.9764, 0.5097], ["Na", "1a", 0.6567, 0.4402, 0.1542], ["Be", "1a", 0.03, 0.7947, 0.884], ["Be", "1a", 0.0311, 0.2709, 0.0564], ["Be", "1a", 0.0377, 0.2773, 0.5487], ["Be", "1a", 0.0524, 0.7526, 0.3886], ["Be", "1a", 0.094, 0.1905, 0.8855], ["Be", "1a", 0.1003, 0.6892, 0.0518], ["Be", "1a", 0.1025, 0.1599, 0.3917], ["Be", "1a", 0.1071, 0.6665, 0.5569], ["Be", "1a", 0.2876, 0.2983, 0.8025], ["Be", "1a", 0.2975, 0.7827, 0.6334], ["Be", "1a", 0.3037, 0.2624, 0.305], ["Be", "1a", 0.3089, 0.7767, 0.1406], ["Be", "1a", 0.3271, 0.1861, 0.6403], ["Be", "1a", 0.3287, 0.7008, 0.8047], ["Be", "1a", 0.3298, 0.1818, 0.1333], ["Be", "1a", 0.3484, 0.6616, 0.2998], ["Be", "1a", 0.5287, 0.2844, 0.0581], ["Be", "1a", 0.5345, 0.7907, 0.8915], ["Be", "1a", 0.5391, 0.263, 0.5526], ["Be", "1a", 0.5438, 0.7618, 0.3857], ["Be", "1a", 0.5883, 0.194, 0.8909], ["Be", "1a", 0.6022, 0.6751, 0.0487], ["Be", "1a", 0.6049, 0.6818, 0.5562], ["Be", "1a", 0.6113, 0.1575, 0.3846], ["Be", "1a", 0.7882, 0.2969, 0.807], ["Be", "1a", 0.8022, 0.7711, 0.1423], ["Be", "1a", 0.8018, 0.7893, 0.6347], ["Be", "1a", 0.8077, 0.2638, 0.3025], ["Be", "1a", 0.8249, 0.6994, 0.8021], ["Be", "1a", 0.8296, 0.1739, 0.1355], ["Be", "1a", 0.831, 0.1921, 0.6429], ["Be", "1a", 0.8458, 0.6647, 0.3079], ["B", "1a", 0.0583, 0.2416, 0.7206], ["B", "1a", 0.0675, 0.7303, 0.7205], ["B", "1a", 0.0725, 0.2049, 0.2218], ["B", "1a", 0.0759, 0.7166, 0.2205], ["B", "1a", 0.3006, 0.249, 0.9707], ["B", "1a", 0.3039, 0.4865, 0.0895], ["B", "1a", 0.3082, 0.7491, 0.9718], ["B", "1a", 0.3096, 0.988, 0.9303], ["B", "1a", 0.3102, 0.4675, 0.2597], ["B", "1a", 0.3172, 0.9768, 0.1018], ["B", "1a", 0.3267, 0.9827, 0.6016], ["B", "1a", 0.3231, 0.2142, 0.4705], ["B", "1a", 0.326, 0.7161, 0.4709], ["B", "1a", 0.3357, 0.9644, 0.4304], ["B", "1a", 0.3349, 0.4918, 0.762], ["B", "1a", 0.3394, 0.467, 0.5892], ["B", "1a", 0.5622, 0.7453, 0.7204], ["B", "1a", 0.5623, 0.2341, 0.7224], ["B", "1a", 0.569, 0.2143, 0.2203], ["B", "1a", 0.5821, 0.7025, 0.2193], ["B", "1a", 0.7971, -0.0055, 0.8491], ["B", "1a", 0.8055, 0.2414, 0.9714], ["B", "1a", 0.8125, 0.7425, 0.9713], ["B", "1a", 0.8109, 0.4777, 0.5133], ["B", "1a", 0.8143, 0.2256, 0.4708], ["B", "1a", 0.8137, 0.9897, 0.6789], ["B", "1a", 0.8132, 0.4657, 0.3451], ["B", "1a", 0.8197, 0.7272, 0.4703], ["B", "1a", 0.8292, 0.9721, 0.1788], ["B", "1a", 0.8344, 0.4924, 0.8424], ["B", "1a", 0.8371, 0.4752, 0.0122], ["B", "1a", 0.8553, 0.9597, 0.3499], ["O", "1a", -0.0003, 0.7168, 0.1429], ["O", "1a", 0.0032, 0.1918, 0.2988], ["O", "1a", 0.006, 0.7024, 0.2976], ["O", "1a", 0.1888, 0.0306, 0.4035], ["O", "1a", 0.1959, 0.5371, 0.5599], ["O", "1a", 0.2055, 0.2544, 0.7201], ["O", "1a", 0.2071, 0.5624, 0.0345], ["O", "1a", 0.2093, 0.7508, 0.7197], ["O", "1a", 0.2041, 0.0629, 0.877], ["O", "1a", 0.2144, 0.2265, 0.2207], ["O", "1a", 0.2191, 0.2617, 0.8936], ["O", "1a", 0.225, 0.2439, 0.0479], ["O", "1a", 0.2218, 0.7329, 0.2226], ["O", "1a", 0.2266, 0.7592, 0.8939], ["O", "1a", 0.2278, 0.7576, 0.0493], ["O", "1a", 0.2382, 0.7318, 0.547], ["O", "1a", 0.2376, 0.2317, 0.547], ["O", "1a", 0.2488, 0.4804, 0.1746], ["O", "1a", 0.2411, 0.221, 0.3935], ["O", "1a", 0.25, 0.9136, 0.629], ["O", "1a", 0.2608, 0.4261, 0.7974], ["O", "1a", 0.2607, 0.979, 0.0161], ["O", "1a", 0.2511, 0.7102, 0.3937], ["O", "1a", 0.2802, 0.3909, 0.3116], ["O", "1a", 0.299, 0.9014, 0.1583], ["O", "1a", 0.3544, 0.058, 0.6545], ["O", "1a", 0.3696, 0.5699, 0.8101], ["O", "1a", 0.3876, 0.051, 0.1261], ["O", "1a", 0.3857, 0.9732, 0.5158], ["O", "1a", 0.387, 0.4776, 0.6752], ["O", "1a", 0.3897, 0.5328, 0.2898], ["O", "1a", 0.4403, 0.8909, 0.3757], ["O", "1a", 0.4414, 0.39, 0.5371], ["O", "1a", 0.451, 0.4149, 0.0649], ["O", "1a", 0.4611, 0.2367, 0.9724], ["O", "1a", 0.4541, 0.9206, 0.9013], ["O", "1a", 0.471, 0.7268, 0.9696], ["O", "1a", 0.4839, 0.7446, 0.7975], ["O", "1a", 0.4867, 0.226, 0.7996], ["O", "1a", 0.4833, 0.7097, 0.4717], ["O", "1a", 0.4883, 0.2203, 0.1433], ["O", "1a", 0.4869, 0.1924, 0.4713], ["O", "1a", 0.4938, 0.2175, 0.6457], ["O", "1a", 0.4955, 0.7242, 0.6443], ["O", "1a", 0.5018, 0.1945, 0.2961], ["O", "1a", 0.5051, 0.7002, 0.1422], ["O", "1a", 0.5074, 0.6989, 0.2972], ["O", "1a", 0.6897, 0.5458, 0.0354], ["O", "1a", 0.6913, 0.0653, 0.9045], ["O", "1a", 0.7029, 0.2565, 0.722], ["O", "1a", 0.7071, 0.7615, 0.7196], ["O", "1a", 0.7154, 0.2287, 0.2201], ["O", "1a", 0.7184, 0.2601, 0.8958], ["O", "1a", 0.7169, 0.0299, 0.3845], ["O", "1a", 0.719, 0.5557, 0.5688], ["O", "1a", 0.7282, 0.2441, 0.0494], ["O", "1a", 0.7315, 0.7527, 0.5459], ["O", "1a", 0.7312, 0.2337, 0.3931], ["O", "1a", 0.732, 0.7488, 0.894], ["O", "1a", 0.7351, 0.2291, 0.5481], ["O", "1a", 0.736, 0.7404, 0.0485], ["O", "1a", 0.7326, 0.7104, 0.2204], ["O", "1a", 0.7478, -0.0046, 0.7624], ["O", "1a", 0.7409, 0.7306, 0.3929], ["O", "1a", 0.7497, 0.9024, 0.1566], ["O", "1a", 0.7519, 0.4695, 0.4297], ["O", "1a", 0.7562, 0.4263, 0.8115], ["O", "1a", 0.7879, 0.3918, 0.2888], ["O", "1a", 0.8008, 0.9121, 0.6228], ["O", "1a", 0.8454, 0.0479, 0.1211], ["O", "1a", 0.8639, 0.5694, 0.7913], ["O", "1a", 0.8887, 0.0611, 0.6551], ["O", "1a", 0.8949, 0.4806, 0.9279], ["O", "1a", 0.8941, 0.5338, 0.3212], ["O", "1a", 0.8938, 0.9681, 0.262], ["O", "1a", 0.9275, 0.3984, 0.0692], ["O", "1a", 0.944, 0.9247, 0.875], ["O", "1a", 0.9592, 0.408, 0.5368], ["O", "1a", 0.9702, 0.7379, 0.9698], ["O", "1a", 0.9688, 0.2184, 0.9708], ["O", "1a", 0.9736, 0.2131, 0.4711], ["O", "1a", 0.9682, 0.8831, 0.3981], ["O", "1a", 0.9821, 0.2385, 0.6434], ["O", "1a", 0.9856, 0.2304, 0.7976], ["O", "1a", 0.9846, 0.6971, 0.4711], ["O", "1a", 0.9916, 0.7298, 0.7983], ["O", "1a", 0.9982, 0.7102, 0.6452], ["O", "1a", 0.9969, 0.2029, 0.1438]], "relaxed_in": "BLYP", "starting_structure": "a measured one from the Crystallography Open Database", "before_relaxation": {"space_group": "P1", "cell": {"a": 8.844, "b": 12.735, "c": 15.25, "alpha": 89.93, "beta": 89.99, "gamma": 69.72}, "sites": [["Na", "1a", 0, 0, 0], ["Na", "1a", 0.0025, 0.5098, 0.6592], ["Na", "1a", 0.0174, 0.4469, 0.1992], ["Na", "1a", 0.0224, 0.9625, 0.5289], ["Na", "1a", 0.1113, 0.5504, 0.8976], ["Na", "1a", 0.1203, 0.9934, 0.7582], ["Na", "1a", 0.124, 0.4772, 0.4324], ["Na", "1a", 0.1764, 0.9208, 0.2933], ["Na", "1a", 0.472, 0.0388, 0.7917], ["Na", "1a", 0.5167, 0.4963, 0.934], ["Na", "1a", 0.5195, 0.9737, 0.256], ["Na", "1a", 0.5231, 0.4264, 0.3996], ["Na", "1a", 0.6191, 0.0129, 0.0351], ["Na", "1a", 0.6266, 0.5157, 0.694], ["Na", "1a", 0.6404, 0.9753, 0.5073], ["Na", "1a", 0.6527, 0.4481, 0.1559], ["Be", "1a", 0.0294, 0.8028, 0.8827], ["Be", "1a", 0.0321, 0.2748, 0.0568], ["Be", "1a", 0.0405, 0.2827, 0.5473], ["Be", "1a", 0.0571, 0.751, 0.3886], ["Be", "1a", 0.0942, 0.1981, 0.8851], ["Be", "1a", 0.1, 0.6957, 0.051], ["Be", "1a", 0.1042, 0.1602, 0.3929], ["Be", "1a", 0.1083, 0.6684, 0.5578], ["Be", "1a", 0.2859, 0.3081, 0.802], ["Be", "1a", 0.2971, 0.7875, 0.6321], ["Be", "1a", 0.3056, 0.2641, 0.3047], ["Be", "1a", 0.3092, 0.7814, 0.1414], ["Be", "1a", 0.3294, 0.1906, 0.6412], ["Be", "1a", 0.3289, 0.7095, 0.8042], ["Be", "1a", 0.3299, 0.1873, 0.1324], ["Be", "1a", 0.3536, 0.662, 0.2982], ["Be", "1a", 0.5298, 0.2902, 0.0581], ["Be", "1a", 0.5354, 0.7984, 0.8928], ["Be", "1a", 0.5425, 0.2648, 0.5514], ["Be", "1a", 0.5459, 0.7662, 0.3854], ["Be", "1a", 0.5873, 0.201, 0.8906], ["Be", "1a", 0.6022, 0.6788, 0.0479], ["Be", "1a", 0.6065, 0.6871, 0.557], ["Be", "1a", 0.6148, 0.1574, 0.3841], ["Be", "1a", 0.7879, 0.3041, 0.8077], ["Be", "1a", 0.8017, 0.7743, 0.1429], ["Be", "1a", 0.8032, 0.7953, 0.6339], ["Be", "1a", 0.8116, 0.2641, 0.302], ["Be", "1a", 0.8241, 0.706, 0.8007], ["Be", "1a", 0.8313, 0.1758, 0.1346], ["Be", "1a", 0.8325, 0.1986, 0.643], ["Be", "1a", 0.8495, 0.6652, 0.3087], ["B", "1a", 0.0581, 0.2491, 0.7201], ["B", "1a", 0.0668, 0.736, 0.7201], ["B", "1a", 0.0751, 0.2052, 0.2217], ["B", "1a", 0.0776, 0.719, 0.2201], ["B", "1a", 0.2983, 0.2576, 0.9704], ["B", "1a", 0.3018, 0.4925, 0.0885], ["B", "1a", 0.3069, 0.7564, 0.9718], ["B", "1a", 0.3118, 0.9954, 0.9335], ["B", "1a", 0.3141, 0.4692, 0.2566], ["B", "1a", 0.3169, 0.982, 0.1032], ["B", "1a", 0.3259, 0.9886, 0.6025], ["B", "1a", 0.3265, 0.2142, 0.4708], ["B", "1a", 0.3291, 0.7163, 0.4704], ["B", "1a", 0.3363, 0.9676, 0.4331], ["B", "1a", 0.3386, 0.4991, 0.7599], ["B", "1a", 0.3451, 0.4696, 0.5889], ["B", "1a", 0.56, 0.7553, 0.7199], ["B", "1a", 0.5625, 0.241, 0.722], ["B", "1a", 0.5708, 0.2164, 0.22], ["B", "1a", 0.585, 0.7037, 0.2192], ["B", "1a", 0.7959, 0.003, 0.8471], ["B", "1a", 0.8056, 0.2468, 0.9714], ["B", "1a", 0.8122, 0.749, 0.9709], ["B", "1a", 0.8126, 0.482, 0.5125], ["B", "1a", 0.8151, 0.2298, 0.4704], ["B", "1a", 0.8161, 0.9964, 0.678], ["B", "1a", 0.8167, 0.4661, 0.3471], ["B", "1a", 0.8209, 0.7303, 0.4698], ["B", "1a", 0.83, 0.973, 0.179], ["B", "1a", 0.8353, 0.499, 0.8435], ["B", "1a", 0.8389, 0.4804, 0.0116], ["B", "1a", 0.8614, 0.9582, 0.3486], ["O", "1a", 0, 0.7215, 0.1423], ["O", "1a", 0.0072, 0.1879, 0.2985], ["O", "1a", 0.0105, 0.701, 0.2976], ["O", "1a", 0.1843, 0.0297, 0.4107], ["O", "1a", 0.1979, 0.5389, 0.5634], ["O", "1a", 0.2043, 0.2634, 0.7195], ["O", "1a", 0.2068, 0.5687, 0.0318], ["O", "1a", 0.2081, 0.7584, 0.719], ["O", "1a", 0.2094, 0.0693, 0.8768], ["O", "1a", 0.2144, 0.2308, 0.2205], ["O", "1a", 0.2153, 0.273, 0.893], ["O", "1a", 0.2244, 0.2505, 0.0481], ["O", "1a", 0.2242, 0.735, 0.2226], ["O", "1a", 0.2254, 0.768, 0.8933], ["O", "1a", 0.2256, 0.7662, 0.0497], ["O", "1a", 0.2391, 0.735, 0.5465], ["O", "1a", 0.2398, 0.2351, 0.5467], ["O", "1a", 0.2416, 0.4859, 0.1728], ["O", "1a", 0.2447, 0.2201, 0.3927], ["O", "1a", 0.2468, 0.9201, 0.6258], ["O", "1a", 0.2545, 0.4376, 0.7924], ["O", "1a", 0.2555, 0.9848, 0.0178], ["O", "1a", 0.2571, 0.7049, 0.3931], ["O", "1a", 0.285, 0.3937, 0.311], ["O", "1a", 0.2996, 0.9064, 0.1613], ["O", "1a", 0.3532, 0.0625, 0.658], ["O", "1a", 0.3751, 0.5769, 0.8082], ["O", "1a", 0.3909, 0.0552, 0.1254], ["O", "1a", 0.3922, 0.9803, 0.5174], ["O", "1a", 0.4007, 0.4792, 0.6742], ["O", "1a", 0.4037, 0.5311, 0.2819], ["O", "1a", 0.4402, 0.8964, 0.3763], ["O", "1a", 0.4438, 0.3934, 0.5339], ["O", "1a", 0.452, 0.4222, 0.0659], ["O", "1a", 0.46, 0.2443, 0.972], ["O", "1a", 0.4625, 0.9301, 0.9092], ["O", "1a", 0.4704, 0.7326, 0.9692], ["O", "1a", 0.4804, 0.7574, 0.7976], ["O", "1a", 0.4844, 0.235, 0.7996], ["O", "1a", 0.4855, 0.713, 0.4713], ["O", "1a", 0.4882, 0.2256, 0.1429], ["O", "1a", 0.4914, 0.1917, 0.4707], ["O", "1a", 0.4961, 0.2211, 0.645], ["O", "1a", 0.4957, 0.7302, 0.6441], ["O", "1a", 0.5042, 0.1928, 0.2956], ["O", "1a", 0.5056, 0.7025, 0.1416], ["O", "1a", 0.51, 0.7018, 0.2974], ["O", "1a", 0.6881, 0.5491, 0.0326], ["O", "1a", 0.69, 0.071, 0.9044], ["O", "1a", 0.7025, 0.2645, 0.7218], ["O", "1a", 0.7059, 0.7716, 0.7191], ["O", "1a", 0.7174, 0.2304, 0.22], ["O", "1a", 0.7169, 0.267, 0.8955], ["O", "1a", 0.72, 0.0286, 0.382], ["O", "1a", 0.722, 0.5607, 0.5693], ["O", "1a", 0.7288, 0.2491, 0.05], ["O", "1a", 0.7309, 0.7604, 0.5451], ["O", "1a", 0.7321, 0.2351, 0.3921], ["O", "1a", 0.7324, 0.755, 0.8931], ["O", "1a", 0.7364, 0.2334, 0.5482], ["O", "1a", 0.7355, 0.7455, 0.0484], ["O", "1a", 0.7384, 0.7074, 0.2192], ["O", "1a", 0.7413, 0.0055, 0.7604], ["O", "1a", 0.7425, 0.7351, 0.3914], ["O", "1a", 0.745, 0.9058, 0.1601], ["O", "1a", 0.7489, 0.4701, 0.4306], ["O", "1a", 0.753, 0.4337, 0.8154], ["O", "1a", 0.7941, 0.3926, 0.2882], ["O", "1a", 0.806, 0.9188, 0.6212], ["O", "1a", 0.8453, 0.0487, 0.1197], ["O", "1a", 0.8631, 0.5754, 0.7892], ["O", "1a", 0.8957, 0.0671, 0.6572], ["O", "1a", 0.9011, 0.4884, 0.9285], ["O", "1a", 0.9014, 0.5335, 0.3259], ["O", "1a", 0.903, 0.9671, 0.2608], ["O", "1a", 0.9279, 0.4038, 0.0701], ["O", "1a", 0.9465, 0.9344, 0.8699], ["O", "1a", 0.9655, 0.4145, 0.534], ["O", "1a", 0.9684, 0.7486, 0.9699], ["O", "1a", 0.9691, 0.2234, 0.9701], ["O", "1a", 0.9747, 0.2181, 0.4702], ["O", "1a", 0.9746, 0.883, 0.3982], ["O", "1a", 0.9812, 0.247, 0.6426], ["O", "1a", 0.9853, 0.236, 0.7972], ["O", "1a", 0.9874, 0.6957, 0.471], ["O", "1a", 0.9923, 0.7348, 0.799], ["O", "1a", 0.9978, 0.714, 0.645], ["O", "1a", 0.9995, 0.2037, 0.1427]]}}, "measured": ["The calculation began from the structure of COD 4121298 (Journal of the American Chemical Society, 2013, doi:10.1021/ja410543w)."], "notes_on_the_results": {"notes": ["Relaxed Na₂Be₄(B₂O₅)(BO₃)₂: space group P1, 168 atoms in the primitive cell, 10.06 Å³ per atom, 2.37 g/cm³", "Neighbours: Na1 has 7 O (3 at 2.27 to 2.30 and 4 at 2.80 to 3.20 Å) and 2 Be at 3.08 and 3.15 Å [2 more O at 3.36 to 3.45 Å]. Na2 has 6 O (5 at 2.37 to 2.67 and 1 at 3.16 Å) and 1 Be at 2.98 Å [2 more O at 3.39 to 3.42 Å]. Na3 has 6 O (3 at 2.29 to 2.32 and 3 at 2.78 to 2.82 Å) [1 more O at 3.33 Å]. Na4 has 6 O at 2.37 to 2.89 Å [3 more O at 3.34 to 3.42 Å]. Na5 has 7 O (3 at 2.27 to 2.35 and 4 at 2.68 to 2.85 Å) [2 more O at 3.37 to 3.40 Å]. Na6 has 7 O at 2.34 to 3.04 Å [1 more O at 3.26 Å]. Na7 has 7 O at 2.34 to 3.17 Å and 1 Be at 3.15 Å [1 more O at 3.29 Å]. Na8 has 6 O at 2.30 to 2.66 Å [1 more O at 3.04 Å]. Na9 and Na12 have 6 O at 2.29 to 2.87 Å [more O from 3.25 Å]. Na10 has 7 O (3 at 2.36 to 2.45 and 4 at 2.79 to 3.02 Å) [1 more O at 3.34 Å]. Na11 has 6 O (3 at 2.33 to 2.44 and 3 at 2.79 to 3.04 Å) [1 more O at 3.22 Å]. Na13 has 7 O (4 at 2.31 to 2.56 and 3 at 2.93 to 3.06 Å) [3 more O at 3.36 to 3.46 Å]. Na14 has 7 O (3 at 2.26 to 2.27 and 4 at 2.76 to 3.13 Å) and 1 Be at 3.06 Å [1 more O at 3.34 Å]. Na15 has 5 O (3 at 2.24 to 2.26 and 2 at 2.73 to 2.80 Å) [1 more O at 3.14 Å]. Na16 has 8 O at 2.36 to 3.19 Å and 4 Be at 3.04 to 3.35 Å [2 more O at 3.52 Å]. Be1 to Be32 have 4 O at 1.60 to 1.71 Å [BeO₄ tetrahedron, angles 104 to 118°]. B1 to B32 have 3 O at 1.36 to 1.42 Å. O1 to O3, O6, O11, O12, O14, O17, O23, O38, O40, O43, O47, O51, O59 to O62, O64, O81, O83 and O88 have 1 B at 1.38 to 1.39 Å and 2 Be at 1.64 to 1.70 Å. O4, O7, O21, O26, O31, O36 and O54 have 1 B at 1.36 to 1.37 Å, 1 Be at 1.60 to 1.62 Å and 2 Na (1 at 2.26 to 2.30 and 1 at 2.84 to 3.16 Å). O5, O20, O28, O34, O48, O65, O72, O74, O78 and O82 have 1 B at 1.37 to 1.38 Å, 1 Be at 1.60 to 1.63 Å and 2 Na at 2.32 to 2.63 Å. O8, O10, O16, O35, O37, O41, O42, O44, O45, O52, O53, O56, O57, O80 and O84 to O86 have 1 B at 1.38 to 1.39 Å, 2 Be at 1.64 to 1.71 Å and 1 Na at 2.73 to 3.04 Å. O9, O24, O27, O49, O68 and O71 have 1 B at 1.37 to 1.38 Å, 1 Be at 1.62 to 1.63 Å and 3 Na (1 at 2.31 to 2.37 and 2 at 2.68 to 2.99 Å). O13, O39, O58, O79 and O87 have 1 B at 1.39 to 1.40 Å, 2 Be at 1.65 to 1.71 Å and 1 Na at 2.55 to 2.68 Å. O15, O19, O46 and O50 have 1 B at 1.38 to 1.39 Å, 2 Be at 1.64 to 1.69 Å and 1 Na at 3.13 to 3.20 Å. O18, O22, O29, O30, O63, O66, O73 and O75 have 2 B at 1.40 to 1.42 Å (134 to 144° apart) and 1 Na at 2.24 to 2.38 Å. O25, O32, O55, O67, O69, O70, O76 and O77 have 1 B at 1.36 to 1.37 Å, 1 Be at 1.61 to 1.62 Å and 2 Na (1 at 2.26 to 2.33 and 1 at 2.56 to 2.79 Å). O33 has 1 B at 1.36 Å, 1 Be at 1.60 Å and 1 Na at 2.29 Å. The shortest Be–Be distance is 2.78 Å, Na–B 2.79 Å, Na–Be 2.96 Å and Na–Na 3.33 Å.", "DFT ends in this structure both from the starting structure and from a learned potential's guess.", "Formation energy: −2.684 eV per atom, from bcc Na (space group Im-3m), hcp Be (space group P6_3/mmc), α-rhombohedral B (space group R-3m) and O₂ molecules.", "Magnetism: no moments survive from a start with parallel spins.", "Band gap (BLYP): 4.99 eV, direct, at Γ."]}, "run_times": {"this_calculation": ["The learned potential PET-MAD, first guess at the structure, which DFT may not use (168 atoms): 5.6 min on 4 vCPUs (AMD EPYC).", "BLYP single point, 3 runs (168 atoms): from 77 s (8 k-points, spin-polarised) to 3.1 min (32 k-points) on 16 vCPUs (Intel Xeon), summing to 6.1 min.", "BLYP relaxation, 2 runs (168 atoms): 41 s (6 k-points, 5 steps) and 73 s (8 k-points, 7 steps) on 16 vCPUs (AMD EPYC).", "BLYP single point with band energies, 2 runs (168 atoms, 8 k-points): 2.2 min (bands at 22 k-points) and 2.9 min (bands at 37 k-points) on 16 vCPUs (Intel Xeon).", "Together these used 3.9 vCPU-hours."]}}